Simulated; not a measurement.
{"formula": "Zn2PCl", "space_group": "I-42d", "property": "spin–orbit splittings at the band edges", "method": {"name": "r²SCAN with spin–orbit coupling", "program": "dft", "known_error": "In our tests on 11 semiconductors with no atom heavier than tellurium, r²SCAN's split-off energies were typically 5% under the measured ones (in Carrier and Wei, arXiv:cond-mat/0403409), while its gaps are usually too narrow, and its spin splittings have had only one test against measurement (Sakano et al., arXiv:1205.3005)."}, "notes": ["The bands, and so the gap, were made self-consistent with spin–orbit coupling, with no atom moved.", "Coordinates of k are in the reciprocal axes of the conventional cell.", "The remaining notes are on the crystal's structure and ground state.", "The gap in r²SCAN is typically 20 to 30% too narrow, by our tests."], "structure": {"cell": {"a": 5.531, "c": 11.446}, "sites": [["Zn", "8d", 0.1973, 0.25, 0.125], ["P", "4a", 0, 0, 0], ["Cl", "4b", 0, 0, 0.5]], "relaxed_in": "r²SCAN", "starting_structure": "a calculated one from the Alexandria database"}, "values": {"r²SCAN_gap_without_the_coupling_eV": 2.4, "r²SCAN_gap_with_the_coupling_eV": 2.4, "valence_top_at": "near k = (0.32, 0.32, 0)", "conduction_bottom_at": "Γ", "valence_spin_splitting_meV": 5, "conduction_spin_splitting_meV": 0, "conduction_spin_splitting_coefficient_α_eV_Å": "under 0.05"}, "ground_state": {"method": "r²SCAN", "program": "dft", "energy_above_hull_meV_per_atom": 19, "magnetic_order": "none"}, "notes_on_the_results": {"notes": ["Without the coupling, neither edge is a threefold level that lies clear of the other bands, so no split-off energy is given.", "Spins at the valence edge: the band's two branches lie 5.4 meV apart. The edge is a valley away from the k-points at which time reversal makes them meet, so it has no linear coefficient.", "Spins at the conduction edge: the band's two branches lie within 1 meV of each other. Near Γ they have no splitting that is linear in k, or one with a coefficient under 0.05 eV Å. The fit gives about 0.015, which is too small to be resolved here."]}, "run_times": {"this_property": ["r²SCAN+SOC single point with band energies (8 atoms, 75 k-points, with a search for the band edges over many further k-points): 27 s on 16 vCPUs (Intel Xeon)."]}}